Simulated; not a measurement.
{"formula": "ZrMn2Al5", "space_group": "I4/mmm", "property": "magnetocrystalline anisotropy and orbital moments", "method": {"name": "r²SCAN with spin–orbit coupling, in the projected form, by second variation, summed by tetrahedra", "program": "dft", "known_error": "On 20 ferromagnetic metals in our tests, given their measured structures and orders, it had the measured easy direction for 16 and the anisotropy constant within a factor of two for 10, but another order can reverse its sign. r²SCAN has no unique form for spins that can tilt. On 60 random magnets with small cells, in the DFT code but with smearing, older PAW data and coarser k-meshes, the spin–orbit part in its multicollinear form, which we trust less, differed from the projected form's by a median of 21%, and had the other sign for 6. In the projected form, second variation came within 10% of self-consistent runs for 56 of the 58 of those that had both."}, "notes": ["The anisotropy field is 2K/M, the magnetic hardness is √(K/μ₀M²), and the bound on the energy product is for a coercivity as large as that field.", "The anisotropy is for 0 K, and includes the dipolar energy. We haven't tested the orbital moments against measurements.", "An element's sites are numbered as they come in the structure.", "The remaining notes are on the crystal's structure and ground state.", "r²SCAN can give a metal moments that are too large, or that the real one lacks, and can choose the wrong order."], "values": {"anisotropy_constant_MJ_per_m3": 0.2, "anisotropy_energy_meV_per_magnetic_atom": 0.078, "easy_axis": "c", "direction_is_clear_of_the_k_point_error": true, "anisotropy_field_T": 0.97, "magnetic_hardness_parameter": 0.96, "bound_on_the_energy_product_kJ_per_m3": 56, "spin_magnetisation_T": 0.53, "orbital_moments_μB": {"spins along c": {"Mn": 0.019}, "spins along a": {"Mn": 0.02}}}, "structure": {"cell": {"a": 3.973, "c": 15.551}, "sites": [["Zr", "2a", 0, 0, 0], ["Mn", "4e", 0, 0, 0.2428], ["Al", "2b", 0, 0, 0.5], ["Al", "8g", 0, 0.5, 0.1385]], "relaxed_in": "r²SCAN", "starting_structure": "a calculated one from the Open Quantum Materials Database"}, "ground_state": {"method": "r²SCAN", "program": "dft", "energy_above_hull_meV_per_atom": 0, "magnetic_order": "ferromagnetic"}, "notes_on_the_results": {"notes": ["Spin–orbit coupling is added to the collinear state by second variation. In r²SCAN the spin moments within atomic spheres are Mn 2.93, Al2 −0.07 μB.", "The easy axis is c. Spins at right angles to it, along a, cost 0.078 meV per magnetic atom more, so K = 0.204 MJ/m³, to within about 0.012 from the k-points and how they are summed.", "In meV per magnetic atom, the energy along a less that along c is made of +0.159 from spin–orbit coupling in second variation with smearing, +0.009 from removing the smearing and −0.090 from the dipolar fields between the atoms (without a sample's shape). Half the change in each element's spin–orbit energy is Zr −0.010, Mn +0.169, Al −0.002. That splits what two elements cause together equally between them, and would add up to the first part if second order were exact.", "Orbital moments are means over a site's atoms, projected on orthogonalised (Löwdin) atomic orbitals, in second variation, and positive where parallel to the atom's spin.", "The dipolar part is summed over the spin density of the run without spin–orbit coupling. It leaves out each atom's field on itself, taking an atom to be all the points that lie nearest to it. With touching spheres as the atoms, it would be −0.088 meV per magnetic atom, in place of −0.090.", "In its projected form, r²SCAN sees the spin density only along the direction that is being tested, so a tilt of the spins away from that direction has no exchange field.", "The finest k-mesh has 4,096 points. The directions' energies are summed on it by tetrahedra, which have no smearing but converge more slowly with the k-mesh. The density, the spin and orbital moments and the elements' shares have a Gaussian smearing of 0.1 eV. The PAW data and the cutoff, of 528 eV, are the defaults of the DFT code."]}, "run_times": {"this_property": ["r²SCAN single point (8 atoms, 512 k-points, spin-polarised): 10 s on 4 vCPUs (Intel Xeon).", "NumPy and SciPy, dipolar sum over the spin density: 2 s on 4 vCPUs (Intel Xeon).", "r²SCAN single point with force-theorem magnetic anisotropy, continued from the converged state, 2 runs (8 atoms, 512 k-points, spin-polarised): 53 s and 2.4 min (4,096-point k-mesh for the non-self-consistent bands) on 4 vCPUs (Intel Xeon).", "Together these used 14 vCPU-minutes."]}}